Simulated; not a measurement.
{"formula": "(H3O)FeMo2O8·2H2O", "space_group": "P1", "property": "Bader charges", "method": {"name": "r²SCAN+U+rVV10 (U = 2.5 eV on Fe and 2.7 eV on Mo), with Bader's analysis of the density", "program": "our DFT code", "known_error": "In our tests on over 100 crystals, our DFT code's and VASP's mean charges of an element differed by 0.01 e in the median, and by about 0.3 e at most, in perchlorates, where our DFT code's match a calculation with all the electrons."}, "notes": ["Sites are numbered by element in the order of the structure's list, and are given only where an element's atoms differ by 0.05 e or more.", "A Bader charge is not an oxidation state: in a salt it's usually smaller, and in an alloy it also counts how the atoms share the space.", "Our own script averages the atoms' charges, and gives any maximum of the density on a bond between two like atoms of a non-metal or metalloid to those atoms.", "The remaining notes are on the crystal's structure and ground state.", "In our tests on oxides, the gap in r²SCAN with a U missed measured ones by 0.5 eV on average, and was about as often too wide as too narrow.", "r²SCAN+U+rVV10 can choose the wrong magnetic order, or give one to a crystal that really has none."], "structure": {"cell": {"a": 5.695, "b": 5.866, "c": 7.895, "alpha": 96.28, "beta": 110.99, "gamma": 113.07}, "sites": [["Fe", "1a", 0.0159, 0.0141, -0.0005], ["Mo", "1a", 0.346, 0.9661, 0.7132], ["Mo", "1a", 0.704, 0.1073, 0.2995], ["O", "1a", 0.1116, 0.3604, 0.9172], ["O", "1a", 0.0926, 0.85, 0.8089], ["O", "1a", 0.1766, 0.8555, 0.4667], ["O", "1a", 0.429, 0.1828, 0.1742], ["O", "1a", 0.5091, 0.2965, 0.7853], ["O", "1a", 0.5309, 0.5262, 0.5123], ["O", "1a", 0.5536, 0.7769, 0.2768], ["O", "1a", 0.6176, 0.8589, 0.8011], ["O", "1a", 0.8657, 0.2925, 0.539], ["O", "1a", 0.9395, 0.1792, 0.1899], ["O", "1a", 0.941, 0.7022, 0.1003], ["H", "1a", -0.0259, 0.5679, 0.0446], ["H", "1a", 0.0359, 0.746, 0.2411], ["H", "1a", 0.3165, 0.4618, 0.9678], ["H", "1a", 0.5412, 0.6238, 0.4119], ["H", "1a", 0.5763, 0.647, 0.6342], ["H", "1a", 0.6684, 0.4549, 0.5399], ["H", "1a", 1.0316, 0.3408, 0.7793]], "relaxed_in": "r²SCAN+U+rVV10 (U = 2.5 eV on Fe and 2.7 eV on Mo)", "starting_structure": "a calculated one from the Alexandria database"}, "values": {"mean_charges_e": {"Fe": 2.03, "Mo": 2.76, "O": -1.11, "H": 0.66}, "charges_of_unlike_sites_e": {"O1": -1.24, "O2": -1.11, "O3": -1.02, "O4": -1.07, "O5": -0.92, "O6": -1.24, "O7": -1.01, "O8": -1.16, "O9": -1.07, "O10": -1.08, "O11": -1.25}, "mean_basin_volumes_Å3": {"Fe": 7.5, "Mo": 11.0, "O": 16.0, "H": 1.6}}, "ground_state": {"method": "r²SCAN+U+rVV10", "program": "our DFT code", "energy_above_hull_meV_per_atom": 36, "magnetic_order": "antiferromagnetic"}, "run_times": {"this_property": ["Our DFT code, r²SCAN+U+rVV10 single point with Bader charges (42 atoms, 96 k-points, spin-polarised): 2.2 min on 16 vCPUs (Intel Xeon)."]}}